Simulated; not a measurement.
{"formula": "BaGeN2", "space_group": "Cmce", "property": "electronic permittivity and Born charges", "method": {"name": "HSE06 perturbation theory, with the ions held, on the structure from r²SCAN", "program": "dft", "known_error": "In our tests of HSE06 on 19 crystals without moments, the electronic permittivity was typically 2% from the measured one, and at worst 35% too low."}, "notes": ["The indices and the reflectance, at normal incidence, hold well below the gap and above the vibrations, and the polarisability is by Clausius and Mossotti's relation. A single permittivity is a mean over directions, and the single index and the reflectance follow from the mean electronic permittivity. The principal indices are listed lowest first, and the birefringence is their spread.", "Tensors have x along a and y in the plane of a and b, and a Born tensor is that of the atom at its site's listed position, with a row for each direction of the field. An element's sites are numbered in the structure's order.", "The structure's stability wasn't tested in HSE06.", "The remaining notes are on the crystal's structure and ground state.", "The gap in r²SCAN is typically 20 to 30% too narrow, by our tests."], "structure": {"cell": {"a": 5.807, "b": 11.868, "c": 7.701}, "sites": [["Ba", "8f", 0, 0.1715, 0.0714], ["Ge", "8f", 0, 0.0554, 0.6453], ["N", "8e", 0.25, 0.3775, 0.25], ["N", "8f", 0, 0.1004, 0.4066]], "relaxed_in": "r²SCAN", "starting_structure": "a calculated one from the Open Quantum Materials Database"}, "values": {"electronic_permittivity": 5.04, "refractive_index": 2.25, "principal_refractive_indices": [2.193, 2.264, 2.278], "birefringence": 0.085, "reflectance_below_the_gap": 0.147, "electronic_polarisability_Å3_per_formula_unit": 9.09, "electronic_permittivity_tensor": [[5.13, 0, 0], [0, 4.81, 0], [0, 0, 5.19]], "born_charges_e": [{"site": "Ba", "mean": 2.77, "tensor": [[2.64, 0, 0], [0, 2.57, -0.02], [0, -0.1, 3.1]]}, {"site": "Ge", "mean": 2.84, "tensor": [[3.22, 0, 0], [0, 2.29, 0.57], [0, 0.91, 3.01]]}, {"site": "N1", "mean": -2.87, "tensor": [[-3.68, 0, -0.69], [0, -2.06, 0], [-0.87, 0, -2.87]]}, {"site": "N2", "mean": -2.74, "tensor": [[-2.19, 0, 0], [0, -2.8, -0.02], [0, -0.08, -3.24]]}]}, "ground_state": {"method": "r²SCAN", "program": "dft", "energy_above_hull_meV_per_atom": 0, "magnetic_order": "none"}, "run_times": {"this_property": ["HSE06 single point (16 atoms, 3×3×3 k-mesh): 14 s on 16 vCPUs (AMD EPYC).", "HSE06 DFPT permittivity and Born charges with their ground state (16 atoms, 3×3×3 k-mesh, further k-points of its own for the field's response): 3.7 min on 16 vCPUs (AMD EPYC).", "Together these used 63 vCPU-minutes."]}}